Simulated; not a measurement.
{"formula": "HfZrAu2Ga2", "space_group": "P-6m2", "property": "Bader charges", "method": {"name": "r²SCAN, with Bader's analysis of the density", "program": "our DFT code", "known_error": "In our tests on over 100 crystals, our DFT code's and VASP's mean charges of an element differed by 0.01 e in the median, and by about 0.3 e at most, in perchlorates, where our DFT code's match a calculation with all the electrons."}, "notes": ["A Bader charge is not an oxidation state: in a salt it's usually smaller, and in an alloy it also counts how the atoms share the space.", "Our own script averages the atoms' charges, and gives any maximum of the density on a bond between two like atoms of a non-metal or metalloid to those atoms.", "Electrons between the atoms, as in an electride, count as an atom's unless the density has a maximum there.", "The values leave out spin–orbit coupling."], "caution": "The crystal's structure or ground state is in some doubt; see the notes after the results.", "structure": {"cell": {"a": 4.347, "c": 6.703}, "sites": [["Hf", "1a", 0, 0, 0], ["Zr", "1b", 0, 0, 0.5], ["Au", "2h", "1/3", "2/3", 0.2846], ["Ga", "2i", "2/3", "1/3", 0.2091]], "relaxed_in": "r²SCAN", "starting_structure": "a calculated one from the Open Quantum Materials Database"}, "values": {"mean_charges_e": {"Hf": 1.6, "Zr": 1.72, "Au": -1.48, "Ga": -0.18}, "mean_basin_volumes_Å3": {"Hf": 15.0, "Zr": 14.2, "Au": 23.9, "Ga": 16.3}}, "ground_state": {"method": "r²SCAN", "program": "our DFT code", "energy_above_hull_meV_per_atom": 24, "magnetic_order": "none"}, "notes_on_the_results": {"notes": ["The remaining notes are on the crystal's structure and ground state.", "The crystal lies 24 meV per atom above another structure of this formula, one from OQMD in space group P-6m2 too but with its atoms arranged differently."]}, "run_times": {"this_property": ["Our DFT code, r²SCAN single point with Bader charges (6 atoms, 1,152 k-points): 29 s on 4 vCPUs (AMD EPYC)."]}}